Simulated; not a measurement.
{"formula": "Rb2Ag(CO3)2", "space_group": "C2/m", "property": "electric field gradients and quadrupole couplings", "method": {"name": "r²SCAN", "program": "dft", "known_error": "In our tests on 74 crystals, none a known magnet or with a U, 83 quadrupole couplings lay typically 10% from the measured ones, but small ones can be far off, and in four salts with nearly degenerate d orbitals Fe's Mössbauer splittings were mostly 1.6 to 3 times too large."}, "notes": ["The gradients are for atoms at rest. Vzz is the tensor's principal value of largest size. A coupling is the size of eQVzz/h, for the isotope's tabulated quadrupole moment Q (Stone, IAEA, INDC(NDS)-0833, 2021). A site's number counts its element's sites in the structure's order.", "The gradients are those of the magnetic state, whose order, uneven filling of the orbitals or slight distortion can give a site a gradient or an asymmetry that the structure's symmetry forbids. Where it makes a site's atoms differ, the largest is given. An NQR line leaves out the hyperfine field of that order, which would split it.", "The remaining notes are on the crystal's structure and ground state.", "r²SCAN can choose the wrong magnetic order, or give one to a crystal that really has none."], "caution": "Some of these results are doubtful; see the notes after them.", "values": {"sites": {"Rb": {"Vzz_1e21_V_per_m2": 2.66, "asymmetry": 0.93, "Vzz_axis": "at 82° to its shortest bond (to O)", "isotope": "87Rb", "quadrupole_coupling_size_MHz": 8.6, "highest_NQR_line_MHz": 4.88}, "Ag": {"Vzz_1e21_V_per_m2": 7.48, "asymmetry": 0.27}, "C": {"Vzz_1e21_V_per_m2": 2.86, "asymmetry": 0.42}, "O1": {"Vzz_1e21_V_per_m2": -12.6, "asymmetry": 0.71, "isotope": "17O", "quadrupole_coupling_size_MHz": 7.82, "highest_NQR_line_MHz": 2.17}, "O2": {"Vzz_1e21_V_per_m2": -12.3, "asymmetry": 0.95, "isotope": "17O", "quadrupole_coupling_size_MHz": 7.63, "highest_NQR_line_MHz": 2.03}}}, "structure": {"cell": {"a": 11.507, "b": 5.131, "c": 6.556, "beta": 114.81}, "sites": [["Rb", "4i", 0.1888, 0, 0.6918], ["Ag", "2a", 0, 0, 0], ["C", "4i", 0.4928, 0, 0.2204], ["O", "4i", 0.3733, 0, 0.1442], ["O", "8j", 0.0606, 0.2857, 0.2648]], "relaxed_in": "r²SCAN", "starting_structure": "a calculated one from the Alexandria database"}, "ground_state": {"method": "r²SCAN", "program": "dft", "energy_above_hull_meV_per_atom": 0, "magnetic_order": "antiferromagnetic"}, "notes_on_the_results": {"notes": ["Where the asymmetry is near 1, Vzz's sign and axis say little.", "The remaining notes are on the crystal's structure and ground state.", "In r²SCAN, a gap as narrow as this crystal's is often half the real one, or less."]}, "run_times": {"this_property": ["r²SCAN single point with electric field gradients (22 atoms, 288 k-points, spin-polarised): 1.7 min on 16 vCPUs (Intel Xeon)."]}}